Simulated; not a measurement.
{"formula": "Ba2Sb3", "space_group": "P2_1/c", "property": "pair of antisites", "of": {"defect": "Ba and Sb on each other's sites", "ends_as": "another defect, in which an exchanged atom lies far from the site that it was given", "charge": 0}, "method": {"name": "r²SCAN+rVV10 supercell, relaxed in a fixed cell", "program": "dft", "known_error": "It wasn't checked against measurement; in our tests larger cells changed it by up to 0.52 eV, and may change it by more where the two atoms aren't neighbours or leave their sites."}, "notes": ["Two nearby atoms of unlike elements, from among Ba and Sb, were exchanged in a supercell of 80 atoms that repeats every 13.9 Å, and all atoms were relaxed in the fixed cell.", "Only the neutral defect was calculated, though in a crystal with a gap a charged one may cost less.", "An element's sites are numbered in the order in which the structure lists them.", "The values leave out spin–orbit coupling.", "The remaining notes are on the crystal's structure and ground state.", "Without spin–orbit coupling, a narrow gap in r²SCAN+rVV10 of a compound of Sb, Te, Hg or Tl can be too wide as well as too narrow."], "structure": {"cell": {"a": 6.969, "b": 13.516, "c": 15.881, "beta": 90.25}, "sites": [["Ba", "4e", 0.024, 0.2273, 0.2387], ["Ba", "4e", 0.2478, 0.6229, 0.0077], ["Ba", "4e", 0.2514, 0.126, 0.9922], ["Ba", "4e", 0.4731, 0.5246, 0.2446], ["Sb", "4e", 0.0007, 0.0205, 0.6683], ["Sb", "4e", 0.1024, 0.5484, 0.6581], ["Sb", "4e", 0.2416, 0.1162, 0.4197], ["Sb", "4e", 0.2599, 0.6336, 0.4287], ["Sb", "4e", 0.411, 0.7056, 0.6652], ["Sb", "4e", 0.4935, 0.2295, 0.6593]], "relaxed_in": "r²SCAN+rVV10", "starting_structure": "a calculated one from the Materials Project"}, "values": {"energy_to_exchange_two_nearby_atoms_eV": 2.11}, "ground_state": {"method": "r²SCAN+rVV10", "program": "dft", "energy_above_hull_meV_per_atom": 0, "magnetic_order": "none"}, "notes_on_the_results": {"notes": ["The cheapest pair that stays exchanged is Ba3–Sb5 (3.60 Å), whose exchange takes 2.11 eV.", "The exchanged Sb ends 1.6 Å and the exchanged Ba ends 1.8 Å from the site that it was given, so the energy is that of what the swap turns into, and not of a plain pair of antisites. The distances that shorten by 0.4 Å or more, to under 3.6 Å, are 1 Ba–Sb from 4.45 to 3.46 Å, 1 Ba–Sb from 4.02 to 3.52 Å and 2 Sb–Sb from 3.74 to 2.81 Å. In all, 1 Sb and 1 Ba move by 1.6 to 1.8 Å.", "The crystal's gap in r²SCAN+rVV10 is 0.52 eV, and the swap leaves no level deep in it, and no free electrons or holes.", "A learned potential (PET-OMat) gave DFT its first guesses, and found no other low minimum by pushing the atoms around this pair, leaving aside any in which it goes back. Also relaxed: Ba2–Sb6 (3.52 Å) from a pushed guess, 0.34 eV higher; Ba2–Sb1 (3.56 Å) from its first guess, 0.35 eV higher; Ba2–Sb1 (3.56 Å) from a pushed guess, 0.41 eV higher; Ba1–Sb1 (3.59 Å) from a pushed guess, 0.45 eV higher; Ba4–Sb6 (3.70 Å), 0.54 eV higher; Ba3–Sb2 (3.58 Å), 0.60 eV higher; Ba2–Sb5 (3.59 Å) from its first guess, 0.62 eV higher; Ba3–Sb2 (3.69 Å), 0.65 eV higher; Ba2–Sb5 (3.59 Å) from a pushed guess, 0.67 eV higher; Ba2–Sb6 (3.52 Å) from its first guess, 0.85 eV higher; Ba3–Sb4 (3.63 Å), 0.86 eV higher; Ba1–Sb6 (3.56 Å) from a pushed guess, 0.88 eV higher; and 26 more. Ba2–Sb3 (3.52 Å), Ba1–Sb5 (3.52 Å), Ba3–Sb3 (3.67 Å), Ba4–Sb3 (3.51 Å), Ba2–Sb3 (7.78 Å) and another Ba2–Sb3 (7.78 Å) don't count, since on relaxing one of the two atoms goes back to its own site, or to another site of its element, or a like atom takes the site that it left. Further pairs were relaxed only with that potential, which puts Ba2–Sb4 (3.52 Å), Ba2–Sb1 (3.64 Å), Ba4–Sb1 (3.92 Å) and 13 more higher, though it can misrank them, but can't rule out Ba1–Sb4 (5.80 Å) and Ba4–Sb3 (5.75 Å)."]}, "run_times": {"this_property": ["The learned potential PET-OMat, relaxations of a supercell with an antisite pair, 2 runs (80 atoms): 1.8 min (18 defect positions) and 3.1 min (40 defect positions) on 16 vCPUs (AMD EPYC).", "r²SCAN+rVV10 relaxation in a fixed cell, 50 runs (80 atoms, 6 k-points): from 93 s (7 steps) to 15 min (22 steps) on 16 vCPUs, summing to 3.9 h.", "r²SCAN+rVV10 relaxation in a fixed cell, 2 runs (80 atoms, 6 k-points): 11 s (14 steps) and 21 s (35 steps) on one H100 GPU.", "r²SCAN+rVV10 single point, 14 runs (80 atoms): from 6 s (6 k-points, spin-polarised) to 8 s (3×3×3 k-mesh) on one H100 GPU, summing to 90 s.", "r²SCAN+rVV10 single point, 89 runs (80 atoms): from 63 s to 5.0 min (both of those: 6 k-points, spin-polarised) on 16 vCPUs, summing to 3.7 h.", "r²SCAN+rVV10 single point, 2 runs (40 atoms): 34 s (12 k-points) and 2.0 min (54 k-points) on 4 vCPUs (Intel Xeon 6975P-C).", "Together these used 123 vCPU-hours and 2.0 min of an H100.", "Its runs, timed or not, include those on the perfect crystal."]}}